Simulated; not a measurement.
{"formula": "ZnGa2Se4", "space_group": "P-42m", "property": "spin–orbit splittings at the band edges", "method": {"name": "r²SCAN with spin–orbit coupling", "program": "dft", "known_error": "In our tests on 11 semiconductors with no atom heavier than tellurium, r²SCAN's split-off energies were typically 5% under the measured ones (in Carrier and Wei, arXiv:cond-mat/0403409), while its gaps are usually too narrow, and its spin splittings have had only one test against measurement (Sakano et al., arXiv:1205.3005)."}, "notes": ["The bands, and so the gap, were made self-consistent with spin–orbit coupling, with no atom moved.", "The remaining notes are on the crystal's structure and ground state.", "The gap in r²SCAN is typically 20 to 30% too narrow, by our tests."], "caution": "The crystal's structure or ground state is in some doubt; see the notes after the results.", "values": {"r²SCAN_gap_without_the_coupling_eV": 1.68, "r²SCAN_gap_with_the_coupling_eV": 1.57, "valence_top_at": "Γ", "conduction_bottom_at": "Γ", "valence_split_off_energy_eV": 0.37, "valence_spin_splitting_meV": 0, "valence_spin_splitting_coefficient_α_eV_Å": 0.05, "conduction_spin_splitting_meV": 0, "conduction_spin_splitting_coefficient_α_eV_Å": 0.07}, "measured": ["Measured on ZnGa2Se4 (phase not stated): band gap 2.2 eV (298 K, approximate value).", "Measured on ZnGa2Se4 (phase not stated): band gap 2.2 eV (298 K, approximate)."], "structure": {"cell": {"a": 5.463, "c": 5.635}, "sites": [["Zn", "1a", 0, 0, 0], ["Ga", "2f", 0.5, 0, 0.5], ["Se", "4n", 0.2659, 0.2659, 0.2394]], "relaxed_in": "r²SCAN", "starting_structure": "a calculated one from the Alexandria database"}, "ground_state": {"method": "r²SCAN", "program": "dft", "energy_above_hull_meV_per_atom": 9, "magnetic_order": "none"}, "notes_on_the_results": {"notes": ["Without the coupling, the valence edge at Γ has three levels within 145 meV. With it, the second pair of levels there lies 73 meV lower than the first, and the third 429 meV lower. That fits one threefold level which the crystal field has split, with a split-off energy of 372 meV, though the levels' orbitals weren't examined.", "Without the coupling, the conduction edge isn't a threefold level that lies clear of the other bands, so it gets no split-off energy.", "Spins at the valence edge: the band's two branches lie within 1 meV of each other. Near Γ they part by 2αk, with a linear coefficient α of 0.05 eV Å across [0 0 1] and next to nothing along it. The two branches carry next to no spin.", "Spins at the conduction edge: the band's two branches lie within 1 meV of each other. Near Γ they part by 2αk, with a linear coefficient α of 0.07 eV Å across [0 0 1] and next to nothing along it. The spins turn the opposite way to k as k goes round the point, in Dresselhaus's pattern. Their component along any one axis makes up at most 50% of their squared length, with each direction of k weighted by its splitting squared. Rashba's pattern makes up 0% of the spins' squared length, with the same weights.", "The remaining notes are on the crystal's structure and ground state.", "The crystal lies 9 meV per atom above another structure of this formula, one from the Materials Project in space group I-4."]}, "run_times": {"this_property": ["r²SCAN+SOC single point with band energies (7 atoms, 54 k-points, with a search for the band edges over many further k-points): 20 s on 16 vCPUs (AMD EPYC)."]}}